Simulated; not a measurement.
{"formula": "YMnFeGe2", "space_group": "I-4m2", "property": "magnetic moments under pressure", "method": {"name": "r²SCAN, from cells of slightly less and more volume with the shape and atoms relaxed, at 0 K", "program": "dft", "known_error": "In our tests of r²SCAN on three strongly magnetic metals, the net moment's fall with pressure was within 12% of the measured one in two of them, but three times too small in YFe₂, and in 29 crystals whose d ln m/d ln V was 1 or more, another meta-GGA found no magnetic order in half, and typically differed by a factor of two in the rest."}, "notes": ["The remaining notes are on the crystal's structure and ground state.", "r²SCAN puts the magnetic metals Cr, Fe and Co too low in energy beside many of their compounds, so one that has been made can seem unstable, most of all where that element is among its competing phases.", "r²SCAN can give a metal moments that are too large, or that the real one lacks, and can choose the wrong order."], "caution": "The crystal's structure or ground state is in some doubt; see the notes after the results.", "values": {"log_moment_slope_with_log_volume": 0.89, "hydrostatic_bulk_modulus_GPa": 96.0}, "structure": {"cell": {"a": 3.988, "c": 10.814}, "sites": [["Y", "2a", 0, 0, 0], ["Mn", "2c", 0, 0.5, 0.25], ["Fe", "2d", 0, 0.5, 0.75], ["Ge", "4e", 0, 0, 0.3839]], "relaxed_in": "r²SCAN", "starting_structure": "a calculated one from the Alexandria database"}, "ground_state": {"method": "r²SCAN", "program": "dft", "energy_above_hull_meV_per_atom": 9, "magnetic_order": "antiferromagnetic"}, "notes_on_the_results": {"notes": ["With 2% less and more volume (steps of 0.02 in ln V), and the shape and atoms relaxed, in the same magnetic order, the pressure changes by +2.00 and −1.84 GPa, which is a bulk modulus of 96.0 GPa. Each 1% of volume changes a by 0.36% and c by 0.29%.", "The integral of the spin density's size, which is 1.36 μB per atom, changes by −1.83% when squeezed and by +1.74% when stretched, so d ln m/d ln V is 0.89.", "The remaining notes are on the crystal's structure and ground state.", "In its magnetic order, a distortion strains the crystal by up to 1.2% and shifts atoms by up to 0.07 Å, which is averaged out in the structure that is given."]}, "run_times": {"this_property": ["r²SCAN relaxation in a fixed cell, 7 runs (10 atoms, 540 k-points, spin-polarised): from 30 s (2 steps) to 83 s (5 steps) on 16 vCPUs (AMD EPYC), summing to 5.8 min."]}}